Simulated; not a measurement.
{"formula": "CaNiAl4", "space_group": "Pmma", "property": "orbital make-up of the electronic states", "method": {"name": "r²SCAN, with Löwdin's projections of the states", "program": "our DFT code", "known_error": "In our tests on 61 crystals, our DFT code and VASP agreed within 0.05 eV on a centre and 1 point on a share nine times in ten, but another choice of orbitals often changes a share by 10 to 60% of itself, and typically moves a centre by 0.1 eV, or by 0.3 for an early metal's d and 0.7 for a metal's p."}, "notes": ["Our DFT code projects the states on free atoms' orbitals, made orthogonal by Löwdin's method, and our own script averages over energy, so counts and shares are approximate.", "A shell's centre is the mean energy of the middle 80% of its filled states, over all its element's atoms, and its marks are the means around their 10% and 90% points. Its count includes its share of the bonds, so a formally empty shell has one too.", "Energies are from the Fermi level, and states are counted down to −12 eV, or −17 for Al 3p. A shell may have gaps between its marks, so its centre is a mean and needn't be a level. Weight in a distant band can pull a mark far out, and the centre too.", "Densities of states are of both spins, and are converged to about 5%, except beside narrow peaks and in dips. Those at the Fermi level are averaged over about 0.1 eV, so beside a steep edge they take in its tail.", "The rest of the states lies in shells that aren't named, such as most elements' outer s, or in no orbital, as between the atoms. Most metals' empty p shells aren't projected on, so their neighbours' counts and shares take in part of that weight.", "The empty d shell of Ca is projected on for the shares, and not for the counts.", "The d shell of Ca is wide enough to take in part of the neighbours' states, so its weight at the Fermi level can be too high."], "structure": {"cell": {"a": 7.652, "b": 3.969, "c": 6.885}, "sites": [["Ca", "2e", 0.25, 0, 0.3924], ["Ni", "2e", 0.25, 0, 0.8162], ["Al", "2a", 0, 0, 0], ["Al", "2f", 0.25, 0.5, 0.0507], ["Al", "4j", 0.0679, 0.5, 0.7051]], "relaxed_in": "r²SCAN", "starting_structure": "a calculated one from the Alexandria database"}, "values": {"filled_shells": {"Ni 3d": {"electrons_per_atom": 8.9, "centre_eV": -3.05, "lower_mark_eV": -4.2, "upper_mark_eV": -1.9}, "Al 3p": {"electrons_per_atom": 2.4, "centre_eV": -3.79, "lower_mark_eV": -8.0, "upper_mark_eV": -1.2}}, "states_at_the_fermi_level_per_eV_per_atom": 0.22, "mean_states_per_eV_per_atom_in_ranges_from_the_fermi_level": {"−1.5 to 0 eV": 0.25, "−0.3 to 0 eV": 0.17, "0 to 0.3 eV": 0.3, "0 to 1.5 eV": 0.47}, "shares_at_the_fermi_level_percent": {"Al 3p": 40, "Ca 3d": 18, "Ni 3d": 18, "the rest": 24}, "states_at_the_fermi_level_per_eV_per_atom_of_its_element": {"Ca 3d": 0.24, "Ni 3d": 0.24, "Al 3p": 0.13}}, "ground_state": {"method": "r²SCAN", "program": "our DFT code", "energy_above_hull_meV_per_atom": 4, "magnetic_order": "none"}, "notes_on_the_results": {"notes": ["Within 1.5 eV of the Fermi level the density of states, per eV and atom and averaged over about 0.1 eV, is highest (0.60) at the upper end of that range. Within 1.5 eV of the Fermi level it is lowest (0.14) at −0.30 eV."]}, "run_times": {"this_property": ["Our DFT code, r²SCAN single point with density of states, 2 runs (12 atoms, 225 k-points, 1,530-point k-mesh for the density of states): 23 to 25 s each on 16 vCPUs (AMD EPYC).", "Of these, the runs added for the analysis of the shells (methods run: r²SCAN) used 6.7 vCPU-minutes.", "Of these, the runs added for the analysis of the Fermi level (methods run: r²SCAN) used 6.1 vCPU-minutes.", "A calculation may also rest on runs that weren't added for it."]}}